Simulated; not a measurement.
{"formula": "Ba2PuO2(AsO4)2", "space_group": "C2/m", "property": "magnetic ground state among collinear orders", "method": {"name": "r²SCAN+U (U = 1 eV on Pu)", "program": "dft", "known_error": "Our tests don't give its error for the magnetic order of a compound of Np or Pu, and it can choose the wrong order, or give one to a crystal that really has none."}, "notes": ["The moments are spins alone, and a site's is that within a sphere whose radius is about 0.4 of its atom's shortest bond.", "A label such as O1 counts that element's sites, in the structure's order.", "The values with spin–orbit coupling rest on a further run, with no atom moved and the spins started along c. All the others leave it out. A small change in an actinide's spin doesn't show that the coupling matters little.", "The moments on plutonium are the spins alone, without the orbital moment, which opposes the spin and is usually as large or larger. The real moments on plutonium, and their order, may be quite different, or they may vanish.", "With spin–orbit coupling a gap in r²SCAN+U is usually too narrow, so it needn't be nearer the real one than the gap without."], "caution": "Some of these results are doubtful; see the notes after them.", "values": {"magnetic_order": "ferromagnetic", "kind_of_order_is_decided_in_this_method": false, "net_moment_μB_per_formula_unit": 2.0, "magnetisation_T": 0.093, "site_moments_μB": {"Pu": 1.64, "O1": -0.11}, "with_spin_orbit": {"sizes_of_spin_moments_μB": {"Pu": 1.55}, "net_spin_moment_μB_per_formula_unit": 1.92}, "without_it_on_the_same_k_points": {"sizes_of_spin_moments_μB": {"Pu": 1.64}, "net_spin_moment_μB_per_formula_unit": 2.0}, "list_of_orders": [{"order": "spins opposed in all of the Pu–Pu pairs at 5.70 Å, half at 6.96 Å and none at 7.11 Å", "energy_meV_per_magnetic_atom": -0.1}, {"order": "spins opposed in all of the Pu–Pu pairs at 5.70 Å, half at 6.96 Å and all at 7.11 Å", "energy_meV_per_magnetic_atom": -0.1}, {"order": "spins opposed in none of the Pu–Pu pairs at 5.70 Å, none at 6.96 Å and all at 7.11 Å", "energy_meV_per_magnetic_atom": -0.1}, {"order": "spins opposed in none of the Pu–Pu pairs at 5.70 Å, all at 6.96 Å and none at 7.11 Å", "energy_meV_per_magnetic_atom": -0.1}, {"order": "parallel spins", "energy_meV_per_magnetic_atom": 0}]}, "structure": {"cell": {"a": 12.703, "b": 5.703, "c": 7.114, "beta": 104.05}, "sites": [["Ba", "4i", 0.3363, 0, 0.2889], ["Pu", "2a", 0, 0, 0], ["As", "4i", 0.35, 0, 0.7759], ["O", "4i", 0.01, 0, 0.7597], ["O", "4i", 0.2295, 0, 0.6164], ["O", "4i", 0.4519, 0, 0.6664], ["O", "8j", 0.1411, 0.2656, 0.0696]], "relaxed_in": "r²SCAN+U (U = 1 eV on Pu)", "starting_structure": "a guess, made by putting other elements into another crystal's structure, and relaxing or resizing it with learned potentials"}, "ground_state": {"method": "r²SCAN+U", "program": "dft", "energy_above_hull_meV_per_atom": 0}, "notes_on_the_results": {"notes": ["By their coarse meshes of k-points, the list's energies can be several meV off.", "The lowest orders that were compared lie within 1 meV per magnetic atom of each other, so in this method the crystal would order only below about 10 K, if at all, unless other pairs of spins couple more strongly.", "The magnetic order is undecided, since the lowest states are too close to rank with confidence. One of them has opposed spins and no net moment, and the values are for another.", "No state is clearly lower than this one, of those found from seven collinear starts. The list's distances and energies, per Pu, are from rougher runs with fewer k-points, on the structure relaxed from parallel spins. With the full k-points, and relaxed only where that promised a gain, the best other state lies 0.1 meV per Pu lower. That is so slight that parallel spins are shown by convention. The gap depends on the order: in r²SCAN+U and on the same k-points, another state, with opposed spins and no net moment, has a gap that is 0.11 eV wider. The list leaves out further states, from 0.0 up.", "The electrons with a U may settle in several states, and this is the lowest that a search found in this cell."]}}